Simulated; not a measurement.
{"formula": "Hf6CrSn2", "space_group": "P-62m", "property": "relaxed structure and formation energy", "method": {"name": "r²SCAN", "program": "dft", "known_error": "On magnetic metals in our tests, it missed measured formation enthalpies by 0.08 eV per atom and volumes by 2% on average. Its competing phases and elements may have used any of our builds. Put on one zero, their energies agreed within 0.13 meV per atom in nine of ten, but about one magnetic run in fifty ended in another state."}, "notes": ["A learned potential took the relaxation's first steps, and DFT finished it. No distortion of lower symmetry was looked for, except any that an order of spins or orbitals brings, so the crystal may be unstable against one.", "The values with spin–orbit coupling rest on a further run, with no atom moved and the spins started along c. All the others leave it out.", "The hull is built from a list of measured and predicted phases of these elements, in the same method. Most of those were relaxed by a learned potential and then loosely by DFT, which in a few left the potential's cell as it was.", "In our tests the cohesive energies of 22 transition metals missed by 0.4 eV per atom on average, and a compound carries its elements' errors in proportion.", "The states at the Fermi level are averaged over about 0.1 eV.", "A label such as Hf1 counts that element's sites, in the structure's order.", "Our list of phases has no other structure of this formula, so none was compared.", "r²SCAN puts the magnetic metals Cr, Fe and Co too low in energy beside many of their compounds, so one that has been made can seem unstable, most of all where that element is among its competing phases. In our tests, the formation energies of CoSb, Co₂P, Zr₂Co, HfCo₂, FeGe, FeSi and Cr₃Si lay about 0.1 to 0.2 eV per atom above measured ones, but those of Pt's alloys with Cr or Fe (CrPt₃, FePt, FePt₃ and Fe₃Pt) lay about as far below. r²SCAN puts grey tin, the reference for Sn, about 0.1 eV per atom too far below white tin, the metal (against the real difference in Mehl et al., arXiv:2010.07168). So a metal's formation energy can be about 0.1 eV too high for each Sn atom, as our fit to measured intermetallics also finds, with a wide scatter. That changes its energy above the hull only where elemental Sn is a competing phase.", "r²SCAN can give a metal moments that are too large, or that the real one lacks, and can choose the wrong order."], "caution": "Some of these results are doubtful; see the notes after them.", "structure": {"cell": {"a": 7.89, "c": 3.536}, "sites": [["Hf", "3f", 0.3837, 0, 0], ["Hf", "3g", 0.749, 0, 0.5], ["Cr", "1a", 0, 0, 0], ["Sn", "2d", "1/3", "2/3", 0.5]], "relaxed_in": "r²SCAN", "before_relaxation": {"source": "a calculated one from the Alexandria database", "space_group": "P-62m", "cell": {"a": 7.936, "c": 3.493}, "sites": [["Hf", "3f", 0.3766, 0, 0], ["Hf", "3g", 0.7541, 0, 0.5], ["Cr", "1a", 0, 0, 0], ["Sn", "2d", "1/3", "2/3", 0.5]]}}, "values": {"formation_energy_eV_per_atom": -0.239, "energy_above_hull_meV_per_atom": 18, "cohesive_energy_eV_per_atom": 5.59, "band_gap_eV": 0.0, "states_at_fermi_level_per_eV_per_atom": 0.65, "unenhanced_sommerfeld_coefficient_mJ_per_K2_per_mol_of_atoms": 1.52, "density_g_per_cm3": 11.85, "volume_Å3_per_atom": 21.18, "magnetic_order": "antiferromagnetic", "kind_of_order_is_decided_in_this_method": true, "net_moment_μB_per_formula_unit": 0.0, "formation_energy_with_spin_orbit_eV_per_atom": -0.242, "band_gap_with_spin_orbit_eV": 0.0, "states_at_fermi_level_with_spin_orbit_per_eV_per_atom": 0.65, "dimensions_of_bonding": 3, "is_polar": false, "nearest_neighbours_Å": {"Hf–Cr": 2.65, "Hf–Sn": 3.01}, "neighbours": {"Hf1": "4 Sn at 3.03 Å, 1 Cr at 3.03 Å and 8 Hf (4 at 3.20, 2 at 3.38 and 2 at 3.54 Å)", "Hf2": "2 Cr at 2.65 Å (83° apart), 2 Sn at 3.01 Å and 10 Hf at 3.20 to 3.54 Å", "Cr": "9 Hf (6 at 2.65 and 3 at 3.03 Å)", "Sn": "9 Hf (3 at 3.01 and 6 at 3.03 Å) and 2 Sn at 3.54 Å"}, "shortest_distances_of_other_pairs_Å": {"Cr–Cr": 3.54}, "lowest_mixture_of_other_formulas": [{"formula": "Hf5Sn3", "space_group": "P6_3/mcm", "share_of_atoms": 0.593, "formation_energy_eV_per_atom": -0.433, "structure_is_from": "the Materials Project"}, {"formula": "Hf", "share_of_atoms": 0.296}, {"formula": "Cr", "share_of_atoms": 0.111}], "energy_above_that_mixture_meV_per_atom": 18}, "notes_on_the_results": {"notes": ["The formation energy is relative to hcp Hf, antiferromagnetic bcc Cr and grey Sn.", "A non-collinear magnetic order, of which none was calculated, is likely to be lower.", "In its magnetic order, a distortion shifts atoms by up to 0.01 Å, which is averaged out in the structure that is given."]}, "run_times": {"relaxation_and_ground_state": ["The learned potential PET-OMat, first guess at the structure, which DFT may not use (9 atoms): 9 s on 4 vCPUs (AMD EPYC).", "r²SCAN single point, 15 runs: from 10 s (9 atoms, 250 k-points, light settings) to 50 s (9 atoms, 576 k-points, spin-polarised, light settings) on 4 vCPUs (AMD EPYC), summing to 8.2 min.", "r²SCAN single point, 13 runs (spin-polarised): from 19 s (18 atoms, 5×5×5 k-mesh, light settings) to 3.3 min (36 atoms, 144 k-points, light settings) on 16 vCPUs, summing to 15 min.", "r²SCAN relaxation, 2 runs (spin-polarised): 30 s (9 atoms, 275 k-points, 8 steps) and 1.9 min (18 atoms, 5×5×5 k-mesh, 6 steps) on 16 vCPUs (AMD EPYC).", "r²SCAN single point with band energies (18 atoms, 245 k-points, bands at 115 k-points, spin-polarised): 2.1 min on 16 vCPUs (AMD EPYC).", "r²SCAN single point with density of states (18 atoms, 4×4×4 k-mesh, 8×8×8 k-mesh for the density of states, spin-polarised): 77 s on 16 vCPUs (AMD EPYC).", "r²SCAN+SOC single point with density of states (18 atoms, 4×4×4 k-mesh, 8×8×8 k-mesh for the density of states): 2.8 min on 16 vCPUs (Intel Xeon).", "Together these used 6.8 vCPU-hours."]}}